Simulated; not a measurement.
{"formula": "Ir4Zn2InSn", "space_group": "P4/mmm", "property": "optical response and colour of a metal", "method": {"name": "r²SCAN", "program": "dft", "known_error": "In our tests on 21 metals, its reflectance near 633 nm missed the measured one by 4 percentage points in the median, but by 19 to 28 in copper, TiN and AuAl₂, and in an earlier test by 38 in VN."}, "notes": ["The spectrum is that of independent particles, without local fields or spin–orbit coupling. The free electrons' damping isn't calculated, but taken as 0.1 eV. The transitions between bands are smeared by 0.1 eV, and their lifetimes, which would smooth peaks and dips, are left out.", "A reflectance is a flat surface's at normal incidence, and the colour is that of its mirror reflection in daylight. They and ε are means over polarisations. The film is free-standing and has that mean ε, and the sunlight is AM1.5G. The sphere is far smaller than the wavelength, and a value for a range is a mean over photon energy.", "The lowest plasmon is taken as the first energy at which ε₁ rises through zero with an ε₂ under 2, or under 5 if that zero is sharp. The strongest peak of energy loss can lie far higher. Over 8 eV ε₁ often grazes zero, so the plasmon can be many eV wide, and another zero could have counted. Its energy hasn't been tested against measurement."], "structure": {"cell": {"a": 4.411, "c": 6.248}, "sites": [["Ir", "4i", 0, 0.5, 0.2463], ["Zn", "1a", 0, 0, 0], ["Zn", "1d", 0.5, 0.5, 0.5], ["In", "1b", 0, 0, 0.5], ["Sn", "1c", 0.5, 0.5, 0]], "relaxed_in": "r²SCAN", "starting_structure": "a calculated one from the Open Quantum Materials Database"}, "values": {"unscreened_plasma_energy_of_free_electrons_eV": 5.19, "polarisation_of_plasmon_and_onset": "none, as they are those of the mean ε", "lowest_plasmon_eV": 18.32, "interband_onset_eV": null, "reflectance_percent": {"450 nm": 46, "550 nm": 51, "633 nm": 49, "650 nm": 49}, "permittivity_at_633_nm": {"ε1": 2.8, "ε2": 17}, "interband_ε2": {"0.5 eV": 13, "0.75 eV": 18, "1 eV": 25, "1.25 eV": 24, "1.5 eV": 21, "2 eV": 17, "3 eV": 12, "5 eV": 5.7}, "colour_CIELAB": {"L*": 76, "a*": -3, "b*": 4, "C*": 5}, "sunlight_absorbed_by_an_opaque_piece_percent": 45, "daylight_through_a_10_nm_film_percent": 25, "width_of_hyperbolic_range_eV": 0.0, "absorption_of_a_small_sphere_in_water_um2_per_um3": {"400 to 700 nm": 16, "700 to 1350 nm": 6.1}, "mean_interband_ε2_from_800_to_2500_nm": 21}, "ground_state": {"method": "r²SCAN", "program": "dft", "energy_above_hull_meV_per_atom": 46, "magnetic_order": "none"}, "notes_on_the_results": {"notes": ["The mean ε₁ first rises through zero at 1.45 eV, but with an ε₂ of 22 that is too damped to count as a plasmon. The lowest zero that is sharp, or has little loss, is the plasmon at 18.32 eV.", "Up to 8 eV, the mean ε₂ of the transitions between bands has a local peak of 25 at 1.1 eV. It is already over 1 at 0.3 eV, the lowest energy that is looked at, so no onset is given. A clear window, in which it stays under 1 just above the plasmon, is looked for only where the plasmon lies under 5 eV.", "Between 0.5 and 5 eV, a small sphere of it in water absorbs with its most prominent peak at 4.55 eV, where its cross-section for each volume is 52 μm² per μm³ and ε is 0.80 + 6.5i. The sphere's plasmon needs ε₁ near −3.5 and a small ε₂.", "From 7.32 eV to 7.51 eV, ε₁ is negative for one polarisation and positive for another, and that is the widest of several such stretches. But to count as hyperbolic it has to be larger in size than ε₂ in both, and no such range is 0.05 eV wide. Within that stretch it comes nearest at 7.44 eV, where ε is 0.40 + 9.3i across c and −0.27 + 8.8i along c."]}, "run_times": {"this_property": ["r²SCAN single point with independent-particle optics (8 atoms, 490 k-points, 245-point k-mesh for the optics, 118 bands, k·p interpolation between the k-points): 84 s on 4 vCPUs (AMD EPYC)."]}}